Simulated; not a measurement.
{"formula": "Pd5HgSe", "space_group": "P4/mmm", "property": "surface energy and work function", "of": {"face": "(1 0 0)", "termination": "half a plane of Pd2Hg, with Pd3Se at 2.02 Å beneath it as cut"}, "method": {"name": "r²SCAN on a slab", "program": "dft", "known_error": "In our r²SCAN tests, work functions were 0.2 eV too low on average and up to 0.7 (37 faces of 16 crystals), and five elements' mean surface energies within 21% of measurement; compounds' are untested."}, "notes": ["The surface stress is rough: in our test on one face of a metal, it went from 0.8 to 1.9 N/m with the mesh and the thickness.", "The cut leaves half of one plane on each side, and a face that ends in a whole plane can have very different values.", "The cut breaks 24.4 Pd–Pd (2.86 to 3.04 Å), 13.9 Pd–Hg (2.86 Å) and 7.0 Pd–Se (2.53 Å) bonds per nm², for the two new faces together.", "The slab is bare and stoichiometric. A learned potential (PET-OMat) chose its cut and starting positions, from which r²SCAN relaxed it. A reconstruction may have been missed, and no other thickness was tried.", "The values leave out spin–orbit coupling."], "values": {"surface_energy_J_per_m2": 1.16, "work_function_eV": 4.69, "tensile_surface_stress_averaged_over_directions_N_per_m": 1.1, "outer_atoms_move_out_from_slab_middle_A": {"Pd": -0.2, "Hg": 0.08}}, "structure": {"cell": {"a": 4.041, "c": 7.104}, "sites": [["Pd", "1a", 0, 0, 0], ["Pd", "4i", 0, 0.5, 0.2859], ["Hg", "1c", 0.5, 0.5, 0], ["Se", "1b", 0, 0, 0.5]], "relaxed_in": "r²SCAN", "starting_structure": "a calculated one from the Materials Project", "slab": {"atoms": 56, "thickness_A": 16.2, "surface_cell": {"a": 4.04, "b": 14.21, "gamma": 90.0}}}, "ground_state": {"method": "r²SCAN", "program": "dft", "energy_above_hull_meV_per_atom": 0, "magnetic_order": "none"}, "notes_on_the_results": {"notes": ["Another cut of this face gives 1.15 J/m², as the mean of its two sides."]}, "run_times": {"this_property": ["The learned potential PET-OMat, first guess at the structure, which DFT may not use (7 atoms): 10 s on 4 vCPUs (Intel Xeon).", "The learned potential PET-OMat, screening and relaxations of candidate slabs, 3 runs (at most 112 atoms): from 57 s (1 face) to 2.3 min (13 faces) on 16 vCPUs, summing to 4.2 min.", "r²SCAN relaxation in a fixed cell, 5 runs (cell with vacuum): from 16 s (28 atoms, 49 k-points, 4 steps) to 2.5 min (56 atoms, 25 k-points, 5 steps) on 16 vCPUs, summing to 6.7 min.", "r²SCAN single point, 8 runs: from 27 s (14 atoms, 10×10×10 k-mesh) to 1.7 min (28 atoms, 98 k-points, cell with vacuum) on 16 vCPUs, summing to 8.4 min.", "r²SCAN single point, 2 runs (7 atoms): 67 s (1,904 k-points) and 99 s (1,862 k-points) on 4 vCPUs (Intel Xeon).", "Together these used 5.3 vCPU-hours.", "These runs were for 5 cuts of its faces together."]}}